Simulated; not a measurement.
{"material": "amorphous Zn₅₁Sn₄₉ oxide", "family": "amorphous oxide semiconductors", "design": {"base": "Zn", "second": "Sn", "second_percent": 49, "third": null, "third_percent": 0, "fourth": null, "fourth_percent": 0}, "nominal_atomic_percent": {"O": 59.84, "Sn": 19.68, "Zn": 20.48}, "method": "One cell of this glass, which learned potentials quenched from the melt and DFT then relaxed. One cell's values scatter about the glass's. Springs kept the hot anions from pairing. So fast a quench leaves more disorder than a real glass has, and the composition may really crystallise or unmix. VASP then calculated the cells in r²SCAN+rVV10 at one k-point, without spin. A cell counts as relaxed if no force is over 0.15 eV/Å. A learned potential proposes how the ions follow a strain or a field, and directions in which it slides are pinned. That can leave one cell's modulus a fifth too high. The moduli are Voigt's averages, an upper bound. Neighbours are counted within 1.32 times the cation's usual distance to its three nearest anions, and their means are over the cations. The mean bond length averages each kind of bond's median. The formation energy is from the elements' crystals and molecules, whose runs had their own cutoff and k-meshes, with no correction. The electrons' responses are plain r²SCAN's. The spectrum is of independent electrons on a finer mesh, with the empty bands raised by HSE06's shift. Tauc's line is fitted where α is 30,000 to 200,000 per cm, and no gap is given where it ends well below the cells' lowest transitions. The index is at 633 nm, from ε∞ in a finite field, with that spectrum's dispersion.", "check_against_measurements": {"summary": "Against measurements on dense films and bulk glasses of oxides and oxynitrides, this method's mean error, and its root-mean-square error in a change, were: density 1% low and 5% (45 cases); Young's modulus 18% low and 21% (29 cases); index 1% high and 3% (34 cases); dielectric constant κ 3% low and 37% (76 cases); Tauc gap 13% low and 23% (31 cases, and 1 with no value). Over amorphous materials of all sorts, they were 1% high and 2% for 50 bond lengths, and 1% high and 13% for 53 coordination numbers. No formation energy or thermal conductivity was compared.", "properties": {"density": {"bar": "met", "least_change_taken_as_resolved": "12%"}, "Young's modulus": {"bar": "missed, with an error in a change of 21% (23% among films), against a bar of 11% and 64% for predicting no change", "least_change_taken_as_resolved": "26%"}, "refractive index": {"bar": "missed, with an error in a change of 4.1% among films, against a bar of 3.5% and 19% for predicting no change", "least_change_taken_as_resolved": "7%"}, "dielectric constant κ": {"bar": "missed, with an error in a change of 37% (45% among films), against a bar of 15% and 90% for predicting no change", "least_change_taken_as_resolved": "57%"}, "mean bond length": {"bar": "missed, with an error in a change of 2.7% among films, against a bar of 2% and 22% for predicting no change", "least_change_taken_as_resolved": "4%"}, "mean coordination number": {"bar": "missed, with an error in a change of 13% (15% among films), against a bar of 10% and 69% for predicting no change", "least_change_taken_as_resolved": "17%"}}}, "atoms_in_the_cell": {"O": 61, "Sn": 20, "Zn": 21}, "density_g_per_cm3": 6.161, "youngs_modulus_gpa": 119.086, "mean_coordination": 5.049, "mean_bond_length_angstrom": 2.037, "formation_energy_ev_per_atom": -1.679, "bulk_modulus_gpa": 111.102, "shear_modulus_gpa": 45.062, "failures": [], "structure_from_the_learned_potential": {"cubic_cell_side_angstrom": 10.853, "positions_angstrom": {"O": [[3.808, 1.922, 1.394], [2.588, 7.803, 7.045], [4.096, 10.809, 7.23], [10.778, 8.394, 2.245], [4.914, 10.081, 2.749], [1.878, 9.919, 5.09], [10.489, 5.385, 3.65], [10.572, 0.926, 6.032], [0.596, 2.954, 0.219], [5.652, 0.458, 4.833], [8.047, 9.766, 5.529], [7.737, 1.491, 6.355], [6.057, 6.589, 7.457], [4.023, 8.783, 9.669], [0.039, 2.596, 8.49], [1.672, 5.663, 9.286], [6.01, 2.51, 3.08], [5.313, 2.73, 6.109], [9.174, 0.419, 9.0], [4.361, 6.537, 4.611], [7.875, 10.651, 3.012], [10.465, 10.752, 3.571], [7.502, 6.3, 9.68], [8.471, 2.359, 3.967], [5.026, 5.629, 1.916], [1.978, 2.716, 6.913], [5.038, 3.446, 9.623], [10.661, 7.933, 5.541], [8.187, 6.092, 1.937], [0.964, 5.147, 6.229], [6.037, 8.209, 0.479], [8.184, 6.833, 6.101], [4.561, 6.155, 9.618], [0.959, 8.256, 10.154], [7.034, 9.143, 8.654], [8.693, 3.663, 9.681], [10.241, 5.843, 0.221], [2.572, 10.277, 1.102], [3.115, 1.559, 4.499], [0.184, 0.43, 0.105], [1.287, 1.988, 2.556], [6.911, 4.054, 7.517], [2.87, 1.248, 9.765], [3.259, 7.77, 1.496], [1.265, 10.323, 8.281], [10.014, 8.555, 8.154], [5.445, 8.733, 5.688], [6.706, 4.951, 4.578], [0.46, 2.817, 4.651], [9.163, 4.142, 6.067], [2.826, 4.526, 4.166], [6.837, 3.999, 0.845], [6.832, 7.749, 3.636], [9.921, 5.851, 7.855], [3.575, 4.892, 6.886], [1.951, 7.082, 4.005], [1.924, 5.089, 1.737], [6.394, 1.126, 8.771], [8.203, 1.41, 0.432], [5.631, 0.021, 0.142], [8.918, 9.464, 0.126]], "Sn": [[7.463, 10.65, 10.061], [1.114, 3.986, 3.222], [5.782, 0.906, 6.831], [8.373, 5.094, 0.233], [8.936, 0.562, 4.82], [7.989, 5.658, 7.817], [1.92, 1.348, 0.747], [2.648, 6.238, 5.714], [4.405, 9.383, 0.879], [7.265, 3.258, 5.468], [10.737, 2.938, 6.542], [4.541, 1.218, 3.168], [6.466, 9.633, 4.136], [9.855, 2.021, 10.158], [10.106, 6.035, 5.621], [5.866, 7.664, 9.349], [6.189, 6.827, 5.358], [3.33, 6.226, 2.79], [10.544, 9.799, 9.628], [1.202, 0.879, 4.388]], "Zn": [[8.44, 8.823, 7.119], [1.632, 1.38, 8.239], [4.721, 1.687, 10.41], [0.828, 8.945, 6.889], [3.473, 3.203, 5.629], [7.613, 1.733, 2.242], [1.501, 8.59, 1.137], [9.464, 9.907, 1.959], [5.025, 4.788, 8.099], [1.97, 4.376, 7.965], [6.93, 2.937, 9.234], [3.206, 10.31, 8.867], [1.069, 4.786, 0.022], [3.609, 9.369, 5.969], [10.748, 6.811, 9.29], [5.06, 4.784, 0.15], [0.739, 8.654, 4.004], [6.561, 7.079, 1.882], [2.806, 7.246, 9.168], [6.348, 4.394, 2.724], [10.045, 6.629, 2.172]]}}, "structure_relaxed_by_dft": {"cubic_cell_side_angstrom": 10.838, "positions_angstrom": {"O": [[3.805, 1.93, 1.399], [2.587, 7.803, 7.041], [4.079, 10.808, 7.227], [10.758, 8.387, 2.225], [4.904, 10.063, 2.752], [1.866, 9.903, 5.098], [10.481, 5.37, 3.637], [10.551, 0.922, 6.03], [0.573, 2.951, 0.247], [5.647, 0.457, 4.831], [8.037, 9.748, 5.516], [7.731, 1.487, 6.345], [6.051, 6.589, 7.453], [4.028, 8.775, 9.663], [0.043, 2.599, 8.483], [1.668, 5.649, 9.268], [6.006, 2.517, 3.105], [5.305, 2.722, 6.104], [9.156, 0.422, 8.981], [4.36, 6.52, 4.603], [7.86, 10.643, 3.0], [10.454, 10.73, 3.567], [7.502, 6.299, 9.67], [8.47, 2.365, 3.956], [5.024, 5.62, 1.916], [1.974, 2.708, 6.887], [5.015, 3.437, 9.612], [10.644, 7.917, 5.524], [8.179, 6.067, 1.954], [0.965, 5.147, 6.205], [6.041, 8.199, 0.476], [8.172, 6.822, 6.092], [4.55, 6.145, 9.611], [0.973, 8.241, 10.126], [7.017, 9.136, 8.634], [8.675, 3.666, 9.655], [10.226, 5.833, 0.22], [2.566, 10.261, 1.118], [3.11, 1.545, 4.498], [0.184, 0.423, 0.103], [1.285, 1.972, 2.556], [6.892, 4.047, 7.505], [2.86, 1.244, 9.756], [3.26, 7.754, 1.493], [1.261, 10.313, 8.269], [9.995, 8.534, 8.14], [5.436, 8.725, 5.682], [6.7, 4.952, 4.577], [0.455, 2.81, 4.645], [9.14, 4.129, 6.051], [2.83, 4.509, 4.144], [6.83, 3.976, 0.843], [6.83, 7.738, 3.637], [9.914, 5.829, 7.832], [3.569, 4.898, 6.872], [1.951, 7.084, 3.993], [1.928, 5.08, 1.73], [6.381, 1.125, 8.762], [8.203, 1.407, 0.435], [5.631, 0.025, 0.161], [8.901, 9.439, 0.116]], "Sn": [[7.449, 10.631, 10.047], [1.116, 3.971, 3.21], [5.776, 0.898, 6.824], [8.358, 5.088, 0.238], [8.92, 0.561, 4.807], [7.982, 5.639, 7.81], [1.915, 1.342, 0.748], [2.645, 6.249, 5.706], [4.402, 9.366, 0.885], [7.248, 3.248, 5.45], [10.715, 2.936, 6.533], [4.536, 1.22, 3.167], [6.458, 9.62, 4.128], [9.838, 2.02, 10.138], [10.085, 6.025, 5.605], [5.857, 7.651, 9.336], [6.181, 6.819, 5.355], [3.326, 6.211, 2.785], [10.528, 9.783, 9.606], [1.198, 0.878, 4.394]], "Zn": [[8.418, 8.8, 7.109], [1.643, 1.38, 8.214], [4.718, 1.681, 10.395], [0.82, 8.944, 6.87], [3.48, 3.207, 5.613], [7.605, 1.749, 2.231], [1.502, 8.568, 1.127], [9.45, 9.9, 1.944], [5.007, 4.783, 8.092], [1.961, 4.377, 7.938], [6.91, 2.937, 9.219], [3.193, 10.283, 8.858], [1.077, 4.777, 0.015], [3.602, 9.366, 5.967], [10.731, 6.793, 9.274], [5.044, 4.774, 0.158], [0.724, 8.655, 3.986], [6.565, 7.073, 1.882], [2.792, 7.244, 9.167], [6.343, 4.395, 2.725], [10.047, 6.614, 2.154]]}}, "run_times": ["melt and quench on the learned potential PET-MAD-S 1.6 (with VASP's single points, to correct its pressure), 6 runs (100 to 102 atoms): 2,400 to 4,278 s each on 16 vCPUs (AMD EPYC, Intel Xeon).", "r²SCAN+rVV10 relaxation in VASP, 6 runs (100 to 102 atoms): 648 to 3,742 s each on 16 vCPUs (AMD EPYC, Intel Xeon).", "r²SCAN response to a field in VASP, 4 runs (100 to 102 atoms): 1,314 to 3,259 s each on 16 vCPUs (AMD EPYC, Intel Xeon).", "r²SCAN+rVV10 force constants in VASP, 4 runs (100 to 102 atoms): 1,707 to 2,786 s each on 16 vCPUs (AMD EPYC).", "r²SCAN+rVV10 elastic constants in VASP, 6 runs (100 to 102 atoms): 2,657 to 3,954 s each on 16 vCPUs (AMD EPYC).", "HSE06 levels in VASP, 4 runs (100 to 102 atoms): 291 to 449 s each on 16 vCPUs (AMD EPYC, Intel Xeon).", "r²SCAN optical spectrum in VASP, 4 runs (100 to 102 atoms): 1,619 to 2,781 s each on 16 vCPUs (AMD EPYC)."]}